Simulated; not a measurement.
{"formula": "PbWO4", "space_group": "I4_1/a", "property": "a structure, formation energy and energy above competing phases from up to four learned potentials", "method": {"name": "a look by learned potentials, starting from the crystal as relaxed in r²SCAN", "program": "UPET 0.3.1; MACE 0.3.16; ASE 3.30", "run_in": "the learned potential PET-MAD", "as_run": ["Learned potentials relaxed the crystal again, with its symmetry kept, so the structure and all values here come from their relaxations and not from DFT's. They give no moments and no gap. This is PET-MAD's structure."], "in_general": "Up to four learned potentials, and not DFT, relax the crystal, its elements and its likeliest competing phases: PET-MAD 1.6 and PET-OMATPES, which learned r²SCAN, and PET-OMat and MACE-MPA-0, which learned PBE. The first that suits it gives the values. None has dispersion or tells magnetic orders apart. For nine in ten dense, nonmagnetic crystals, volume was within 1% of r²SCAN's, and energy above competing phases within 25 meV per atom. ASE relaxes each structure, and our own scripts compare their energies. A gas is taken as a solid, with a fixed correction to r²SCAN's gas in the potentials that learned that functional."}, "notes": ["potential | learned from | space group | volume (Å³ per atom) | formation energy (eV per atom) | height above the lowest mixture (meV per atom) | height above the formula's lowest other listed structure (meV per atom)", "Fixed settings of the potentials' relaxations of a crystal and its competing phases, unless a run says otherwise: BFGS moves the atoms and the cell together, in steps of up to 0.15 Å, until the forces are under 0.003 eV/Å or ten energies in a row lie within 0.04 meV per atom. It stops after 300 steps, or fewer in a cell of over 20 atoms, and has then settled only if its energy moved by under 2 meV per atom in the last fifth of those steps."], "values": {"volume_in_a_learned_potential_at_its_own_relaxed_structure_in_Å³_per_atom": 14.97, "formation_energy_in_a_learned_potential_at_its_own_relaxed_structures_in_eV_per_atom": -2.091, "energy_above_competing_phases_in_a_learned_potential_at_its_own_relaxed_structures_in_meV_per_atom": -69}, "structure": {"origin_choice": 2, "cell": {"a": 5.482, "c": 12.029}, "sites": [["Pb", "4a", 0, 0.25, 0.125], ["W", "4b", 0, 0.25, 0.625], ["O", "16f", 0.1412, 0.0182, 0.7073]], "relaxed_in": "r²SCAN", "starting_structure": "a measured one from the Crystallography Open Database"}, "notes_on_the_results": {"notes": ["Learned potentials relaxed the crystal again, with its symmetry kept, so the structure and all values here come from their relaxations and not from DFT's. They give no moments and no gap. This is PET-MAD's structure.", "Relaxed PbWO₄: space group I4_1/a, 12 atoms in the primitive cell, 14.97 Å³ per atom, 8.41 g/cm³", "{\"group\": \"I4_1/a\", \"origin\": 2, \"cell\": {\"a\": 5.474, \"c\": 11.988}, \"sites\": [[\"Pb\", \"4a\", 0, 0.25, 0.125], [\"W\", \"4b\", 0, 0.25, 0.625], [\"O\", \"16f\", 0.1424, 0.0182, 0.7075]]}", "Neighbours: Pb has 8 O (4 at 2.61 and 4 at 2.64 Å) [PbO₈ triangular dodecahedron]. W has 4 O at 1.79 Å [WO₄ tetrahedron]. O has 1 W at 1.79 Å and 2 Pb at 2.61 and 2.64 Å. The shortest Pb–W distance is 3.87 Å.", "PET-MAD | r²SCAN | I4_1/a | 14.97 | −2.091 | −69 | −2", "PET-OMATPES | r²SCAN | I4_1/a | 15.11 | −2.035 | −64 | 1", "PET-OMat | PBE | I4_1/a | 15.76 | not given | not given | 63", "MACE-MPA-0 | PBE | I4_1/a | 15.88 | not given | not given | 44", "Each potential's energies are on its own scale. It relaxed the elements too, and the listed phases that were likeliest to compete: 7 compounds of other formulas and 3 other structures of this formula. In PET-MAD the energy above these competing phases is −69 meV per atom, which is the height above the mixture. The crystal lies within 5 meV per atom of the lowest other listed structure in that potential, which counts as a tie.", "PET-OMat and MACE-MPA-0 learned the oxides and fluorides of W with a Hubbard U and the metal without, so those energies can't be compared. Given the above, the following numbers count as no result, and can be far off. PET-OMat gave a formation energy of −0.800 eV per atom and a height of −17 meV per atom above the lowest mixture. MACE-MPA-0 gave a formation energy of −0.744 eV per atom and a height of −27 meV per atom above the lowest mixture.", "In PET-MAD and PET-OMATPES, the lowest mixture is 67% Pb₂WO₅ (from the Materials Project, space group C2/m) and 33% WO₃ (from the Materials Project, space group Pbcn), by atoms. In PET-OMat, it is 67% Pb₂WO₅ (from the Materials Project, space group C2/m) and 33% WO₃ (from the Materials Project, space group Pm-3m, relaxed from P4/nmm), by atoms. In MACE-MPA-0, it is 67% Pb₂WO₅ (from the Materials Project, space group C2/m) and 33% WO₃ (from the Materials Project, space group P-1), by atoms. In each potential, the formula's lowest other listed structure is PbWO₄ (from the Materials Project, space group P2_1/c).", "Relaxing the crystal took 13 steps in PET-MAD, 12 steps in PET-OMATPES (from PET-MAD's result), 14 steps in PET-OMat and 19 steps in MACE-MPA-0."]}, "run_times": {"this_calculation": ["The learned potentials MACE-MPA-0, PET-MAD, PET-OMat and PET-OMATPES, relaxation in each, 16 runs: from 22 s (1 atom) to 2.4 min (48 atoms) on 4 vCPUs (AMD EPYC), summing to 15 min."]}}